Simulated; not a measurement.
{"formula": "Ba2MgSb2", "space_group": "Cmc2_1", "property": "Mössbauer parameters", "of": {"nucleus": "121Sb"}, "method": {"name": "r²SCAN+rVV10", "program": "dft", "known_error": "In our tests its isomer shifts missed 16 measured ones by 0.5 mm/s on average, and its quadrupole couplings missed 83 measured ones of various elements, three of them Sb's, by 10% in the median."}, "notes": ["The parameters are for atoms at rest. Velocities are for the γ ray of 37.13 keV. The coupling is eQVzz, for the ground level's tabulated quadrupole moment Q of −543 mb (Stone, IAEA, INDC(NDS)-0833, 2021). A site's number counts its element's sites in the structure's order.", "The isomer shift is against InSb, from the density at the nucleus by a straight line that is fitted to the measured shifts of 16 sites. In our tests that line put InSb itself at +0.47 mm/s, and not at zero. How well it ranks similar crystals hasn't been tested.", "Spin–orbit coupling is left out, which can move the gradients at and beside Sb. In our tests it moved some heavy elements' by next to nothing, and Bi's in Bi₂Se₃ by over half.", "Where the asymmetry is near 1, the signs and Vzz's axis say little.", "The remaining notes are on the crystal's structure and ground state.", "Without spin–orbit coupling, a narrow gap in r²SCAN+rVV10 of a compound of Sb, Te, Hg or Tl can be too wide as well as too narrow.", "With spin–orbit coupling a gap in r²SCAN+rVV10 is usually too narrow, so it needn't be nearer the real one than the gap without."], "values": {"sites": {"Sb1": {"isomer_shift_mm_per_s": 1.15, "quadrupole_coupling_mm_per_s": 4.29, "Vzz_1e21_V_per_m2": -9.78, "asymmetry": 0.45, "Vzz_axis": "at 84° to its shortest bond (to Mg)"}, "Sb2": {"isomer_shift_mm_per_s": 1.21, "quadrupole_coupling_mm_per_s": -5.45, "Vzz_1e21_V_per_m2": 12.4, "asymmetry": 0.95, "Vzz_axis": "at 35° to its shortest bond (to Mg)"}}, "mean_isomer_shift_mm_per_s": 1.18}, "structure": {"cell": {"a": 4.901, "b": 18.34, "c": 8.477}, "sites": [["Ba", "4a", 0, 0.0351, 0], ["Ba", "4a", 0, 0.2049, 0.3244], ["Mg", "4a", 0, 0.408, 0.1448], ["Sb", "4a", 0, 0.1673, 0.7211], ["Sb", "4a", 0, 0.4393, 0.7956]], "relaxed_in": "r²SCAN+rVV10", "starting_structure": "a calculated one from the Open Quantum Materials Database"}, "ground_state": {"method": "r²SCAN+rVV10", "program": "dft", "energy_above_hull_meV_per_atom": 5, "magnetic_order": "none"}, "notes_on_the_results": {"notes": ["By Löwdin's projections, Sb1's valence shell holds 1.61 s and 4.32 p electrons, of which the p orbital along the axis of Vzz holds 1.45 electrons, and the two across it 1.43 each on average; Sb2's valence shell holds 1.57 s and 4.20 p electrons, of which the p orbital along the axis of Vzz holds 1.39 electrons, and the two across it 1.40 each on average. These counts move charge from anions to cations, so they compare only between sites with like neighbours, and to about 0.03 electron. In our tests an imbalance of under 0.2 electron followed the gradient poorly. In a few test crystals an s electron was worth about −19 mm/s of shift, and a p electron +1.", "The remaining notes are on the crystal's structure and ground state.", "The crystal lies 5 meV per atom above another structure of this formula, one built by analogy with a form of Ba₂ZnSb₂, in space group Ibam."]}, "run_times": {"this_property": ["r²SCAN+rVV10 single point with electric field gradients (10 atoms, 144 k-points): 45 s on 4 vCPUs (AMD EPYC).", "r²SCAN+rVV10 single point (10 atoms, 144 k-points): 67 s on 4 vCPUs (AMD EPYC).", "Together these used 7.5 vCPU-minutes."]}}